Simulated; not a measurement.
{"formula": "Rb5InPb8", "space_group": "R-3m", "property": "surface energy and band edges", "of": {"face": "(0 0 0 1)", "termination": "half a plane of Rb, with Pb at 1.61 Å beneath it as cut"}, "method": {"name": "r²SCAN on a slab, with HSE06 for the band edges that are marked so", "program": "dft", "known_error": "In our tests on ten faces, ionisation energies were on average 0.4 eV off in HSE06 and 0.8 in r²SCAN, and up to 1.1 and 1.7 too low (MgO), and seven faces' affinities 0.3 and 0.4 eV off on average, and up to 0.9 and 1.2; the surface energy is untested."}, "notes": ["The cut leaves half of one plane on each side, and a face that ends in a whole plane can have very different values.", "The slab is bare and stoichiometric. A learned potential (PET-OMat) chose its cut and starting positions, from which r²SCAN relaxed it, with its middle held. A reconstruction may have been missed.", "The remaining notes are on the crystal's structure and ground state.", "Without spin–orbit coupling, the gap in r²SCAN of a compound of Pb, Bi or Po can be far wider than the real one, as it is in PbTe and Bi₂Te₃."], "caution": "Some of these results are doubtful; see the notes after them.", "structure": {"cell": {"a": 7.095, "c": 38.79}, "sites": [["Rb", "3a", 0, 0, 0], ["Rb", "6c", 0, 0, 0.181], ["Rb", "6c", 0, 0, 0.2798], ["In", "3b", 0, 0, 0.5], ["Pb", "6c", 0, 0, 0.3747], ["Pb", "18h", 0.157, 0.843, 0.5645]], "relaxed_in": "r²SCAN", "starting_structure": "a calculated one from the Materials Cloud three-dimensional crystals database, as copied in the data set Massive Atomic Diversity", "slab": {"atoms": 56, "thickness_A": 25.9, "surface_cell": {"a": 7.09, "b": 12.29, "gamma": 90.0}}}, "values": {"surface_energy_J_per_m2": 0.15, "ionisation_energy_eV": 2.12, "electron_affinity_eV": 1.82, "ionisation_energy_hse06_eV": 2.17, "electron_affinity_hse06_eV": 1.8, "gap_at_face_eV": 0.3, "tensile_surface_stress_averaged_over_directions_N_per_m": -0.2, "outer_atoms_move_out_from_slab_middle_A": {"Rb": -0.91}}, "ground_state": {"method": "r²SCAN", "program": "dft", "energy_above_hull_meV_per_atom": 0, "magnetic_order": "none"}, "notes_on_the_results": {"notes": ["The cut breaks 18.4 Rb–Pb (3.68 to 4.52 Å) bonds per nm², besides 6.9 Rb–Rb (4.59 Å) contacts, for the two new faces together.", "The values leave out spin–orbit coupling, which takes the crystal's gap from 0.30 to 0.38 eV, and can move both band edges.", "Another cut of this face, which the learned potential puts about as low or lower, wasn't calculated to the end or failed a check."]}, "run_times": {"this_property": ["The learned potential PET-OMat, first guess at the structure, which DFT may not use (14 atoms): 8 s on 4 vCPUs (AMD EPYC).", "The learned potential PET-OMat, screening and relaxations of candidate slabs, 3 runs (at most 128 atoms): from 64 s (1 face) to 5.0 min (13 faces) on 16 vCPUs, summing to 7.2 min.", "r²SCAN single point, 5 runs: from 17 s (14 atoms, 48 k-points) to 52 s (28 atoms, 16 k-points, cell with vacuum) on 4 vCPUs (AMD EPYC), summing to 3.2 min.", "r²SCAN single point, 18 runs: from 13 s (28 atoms, 12 k-points, cell with vacuum) to 1.9 min (42 atoms, 32 k-points, cell with vacuum) on 16 vCPUs, summing to 12 min.", "r²SCAN relaxation in a fixed cell, 8 runs (cell with vacuum): from 29 s (28 atoms, 8 k-points, 5 steps) to 2.8 min (84 atoms, 4 k-points, 8 steps) on 16 vCPUs (AMD EPYC), summing to 9.6 min.", "r²SCAN single point with band energies, 4 runs (bands at 14 k-points, cell with vacuum): from 55 s (42 atoms, 12 k-points) to 4.5 min (84 atoms, 6 k-points) on 16 vCPUs (AMD EPYC), summing to 8.5 min.", "r²SCAN single point with band energies (14 atoms, 32 k-points, bands at 1 k-point): 11 s on 4 vCPUs (AMD EPYC).", "HSE06 single point (14 atoms, 32 k-points): 19 s on 32 vCPUs (AMD EPYC).", "HSE06 single point, 4 runs (cell with vacuum): from 87 s (28 atoms, 6 k-points) to 6.2 min (56 atoms, 4 k-points) on 16 vCPUs (AMD EPYC), summing to 11 min.", "Together these used 13 vCPU-hours.", "These runs were for 6 cuts of its faces together."]}}